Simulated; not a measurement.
{"material": "amorphous SrTiO₃", "defect": "interstitial O", "method": "These results are calculated by density functional theory, in the hybrid HSE06 unless a key names another functional. The film is modelled by 6 periodic cells, with no surface, which were chosen from 8 for a low energy and a wide gap. First the learned potential PET-MAD-S 1.6 quenched them from the melt at about 60 K/ps, with springs to keep hot anions from pairing. r²SCAN then aged each by keeping whichever of over 100 local disturbances lowered it, and r²SCAN+rVV10 relaxed it to zero stress. Plain r²SCAN then relaxed its atoms once more. Each site is a random hollow of a cell. The film only relaxes about the defect, and isn't melted or annealed with it. The search can move the defect by a bond or more, and to another place at each charge. Our plane-wave PAW DFT code relaxed each charge at fixed volume and spin, first in r²SCAN (500 eV) from distorted starts and from the neighbouring charges' structures, and then in HSE06 (450 eV) from the best of those, at Γ. Spin–orbit coupling and zero-point motion are left out. Charged cells have Kumagai and Oba's correction, and vertical levels that of Gake et al., both in our own code, with the film's dielectric constants from perturbation theory in r²SCAN, at Γ in one to three of its cells.", "known_error": "In our tests, mostly on vacancies, H and main-group guests in oxides and nitrides, a site's thermodynamic level in HSE06 moved by 0.05 eV in VASP at the same structures (root mean square), by 0.2 in a cell four times as large, and by 0.2 with 60% more starts, which moved a mean of six sites by 0.1. Most hardly moved, and a few by 1 eV or more. Those starts moved HSE06's vertical levels by 0.4 eV, and formation energies in both HSE06 and r²SCAN by 0.2, apart from two sites in Si₃N₄. Where we compared them, HSE06's gaps of such cells lay from about 1.5 eV under measured ones (SiO₂ and AlN) to about 1 over (Nb₂O₅), so whether a level near an edge is in a real film's gap isn't settled.", "check_against_measurements": "In HSE06, eleven vertical levels in amorphous oxides were 0.9 eV from measured absorption, photoemission and detrapping energies (root mean square), which misses our bar of 0.6, though an absorption also has the attraction that these leave out. The error in a change was 1.2 eV, against 2.1 for predicting none. HSE06's thermodynamic levels in two silicate glasses failed against redox potentials in melts: under 80% of pairs were in order, and changes were worse than predicting none. A melt compensates each charge and these cells don't, and the errors follow the defect's charge, by about 1 eV for each unit.", "definitions": "A level is the Fermi level at which two relaxed charges are equal in energy, whatever barrier lies between them. A vertical level keeps the atoms of its first charge, and has no attraction between electron and hole. Each method's edges are its own highest filled and lowest empty levels of the same cell with nothing added. They can be tail states, and they and the film's own traps can lie on the miscoordinated atoms that a fast quench leaves. U is the level at which a charge gains an electron less that at which it loses one. It is given only at sites where every carrier is on or beside the defect, so its mean needn't be the difference of the mean levels. A carrier counts as spread if under about half of it lies in a sphere of 15 atoms' volume. So small a cell can't hold a shallow, hydrogen-like state. A state with no unpaired electron is spin-restricted. Each method has its own state of each charge, which is the lowest that it found, except that one with a spread carrier has to be 0.7 eV lower to count, and one with a carrier trapped elsewhere 0.5 eV. Charges that weren't tried can be lower, as the film itself can trap further carriers. A bond is any contact within 0.45 Å of the covalent radii's sum that no third atom bridges at over 80°. Formation energies have the Fermi level at the method's own valence edge, and exchange atoms with O₂ molecules. They leave out what the glass itself gained, where undoing the defect shows a gain. An atom's spin or share is that in its Voronoi cell.", "charges_tried": ["+1", "0", "−1", "−2"], "site": "2 of 6", "place_angstrom": [2.15, 10.48, 8.44], "the_host_cells_atoms_by_number_of_bonds_in_r2scan": {"O": {"3": 7, "4": 38, "5": 17, "6": 1}, "Sr": {"6": 3, "7": 11, "8": 7}, "Ti": {"5": 13, "6": 8}}, "structure_before_relaxing_made_from_the_r2scan_host": {"lattice_angstrom": [[11.534, 0.091, -0.098], [0.096, 11.229, 0.126], [-0.103, 0.135, 11.488]], "positions_angstrom": {"O1": [8.38, 7.95, 10.13], "O2": [4.61, 2.37, 6.83], "O3": [7.2, 2.28, 3.67], "O4": [6.76, 10.89, 2.74], "O5": [7.69, 5.24, 9.97], "O6": [11.36, -0.36, 6.58], "O7": [10.7, 9.31, 10.95], "O8": [5.67, 4.85, 3.62], "O9": [4.94, 5.02, 6.46], "O10": [11.54, 4.86, 2.62], "O11": [4.14, 9.87, 1.78], "O12": [8.51, 5.2, 7.33], "O13": [3.15, 4.48, 2.19], "O14": [4.56, 5.57, 9.33], "O15": [10.23, 6.51, 8.68], "O16": [1.41, 1.75, 7.36], "O17": [5.02, 7.64, 6.05], "O18": [3.76, 7.0, 0.78], "O19": [5.46, 4.65, 0.82], "O20": [0.33, 8.1, 3.6], "O21": [6.53, 7.17, 8.21], "O22": [9.81, 6.85, 0.97], "O23": [11.4, 7.83, 6.53], "O24": [1.62, 9.09, 1.48], "O25": [8.96, 10.91, 8.82], "O26": [3.19, 9.41, 5.49], "O27": [11.47, 4.99, 6.57], "O28": [7.62, 8.98, 4.73], "O29": [4.01, 6.8, 3.72], "O30": [1.6, 4.91, 4.54], "O31": [1.08, 2.58, 1.64], "O32": [8.16, 2.4, 9.45], "O33": [10.43, 3.26, 4.6], "O34": [7.47, 1.26, 6.22], "O35": [4.3, 1.91, 1.58], "O36": [8.81, 4.68, 2.22], "O37": [8.95, 0.12, 3.73], "O38": [-1.6, 1.86, 7.68], "O39": [2.69, 11.01, 11.24], "O40": [9.75, 9.31, 2.16], "O41": [7.08, 6.46, 5.16], "O42": [8.62, 1.1, 1.15], "O43": [3.93, 11.09, 7.53], "O44": [9.85, 6.05, 4.87], "O45": [2.6, 3.55, 10.88], "O46": [1.91, 8.58, 10.61], "O47": [6.22, 7.1, 2.01], "O48": [0.29, 2.51, 9.98], "O49": [0.62, 5.16, 0.01], "O50": [7.99, 9.84, 0.37], "O51": [10.23, 3.5, 0.21], "O52": [2.38, 2.31, 4.07], "O53": [5.19, 2.52, 10.67], "O54": [3.86, 8.23, 8.31], "O55": [6.14, 9.72, 6.91], "O56": [5.38, 0.42, 4.87], "O57": [0.51, 10.89, 3.69], "O58": [8.76, 8.02, 7.04], "O59": [0.46, 11.06, 9.52], "O60": [2.68, 6.05, 7.46], "O61": [5.0, 9.24, 10.86], "O62": [0.21, 11.08, 0.99], "O63": [6.3, 0.81, 8.45], "Sr64": [5.18, 9.21, 3.76], "Sr65": [6.05, 3.64, 8.62], "Sr66": [1.92, 0.25, 5.49], "Sr67": [8.41, 7.09, 3.1], "Sr68": [1.54, 6.69, 1.9], "Sr69": [2.83, 1.34, 9.32], "Sr70": [2.33, 0.44, 1.95], "Sr71": [2.2, 6.3, 9.93], "Sr72": [10.47, 1.81, 2.69], "Sr73": [7.65, 3.33, 0.41], "Sr74": [10.14, 9.52, 5.13], "Sr75": [10.64, 9.05, 8.55], "Sr76": [5.95, 6.85, 10.92], "Sr77": [9.91, 0.92, 10.69], "Sr78": [8.11, 4.1, 5.07], "Sr79": [2.45, 3.83, 6.55], "Sr80": [1.92, 7.34, 5.42], "Sr81": [4.8, 2.63, 3.85], "Sr82": [10.02, 4.0, 8.96], "Sr83": [5.58, 0.08, 0.41], "Sr84": [6.84, 9.65, 9.26], "Ti85": [10.31, 6.44, 6.81], "Ti86": [1.03, 10.15, 11.15], "Ti87": [4.27, 9.33, 6.96], "Ti88": [4.43, 6.47, 7.77], "Ti89": [-0.35, 4.73, 4.76], "Ti90": [0.15, 9.56, 2.52], "Ti91": [4.87, 5.97, 2.19], "Ti92": [7.12, 8.12, 6.22], "Ti93": [3.61, 8.89, 0.33], "Ti94": [4.18, 3.4, 11.87], "Ti95": [9.34, 8.48, 0.13], "Ti96": [5.41, 0.78, 6.79], "Ti97": [8.18, 6.44, 8.71], "Ti98": [11.46, 0.96, 7.76], "Ti99": [0.76, 3.48, 11.42], "Ti100": [7.25, 0.69, 4.36], "Ti101": [10.25, 5.04, 1.25], "Ti102": [8.2, 1.19, 8.06], "Ti103": [8.43, 10.74, 2.06], "Ti104": [5.31, 6.03, 5.0], "Ti105": [1.8, 3.7, 3.04], "O106": [2.15, 10.48, 8.44]}}, "gap_in_hse06_ev": 5.0, "gap_in_r2scan_ev": 3.65, "levels": [{"charges": "+1/0", "above_valence_edge_in_hse06_ev": 1.66, "below_conduction_edge_in_hse06_ev": 3.34, "above_valence_edge_in_r2scan_ev": 0.82}, {"charges": "0/−1", "above_valence_edge_in_hse06_ev": 3.02, "below_conduction_edge_in_hse06_ev": 1.98, "above_valence_edge_in_r2scan_ev": 1.88}, {"charges": "−1/−2", "above_valence_edge_in_hse06_ev": 1.56, "below_conduction_edge_in_hse06_ev": 3.44, "above_valence_edge_in_r2scan_ev": 1.07}, {"charges": "0/−2", "above_valence_edge_in_hse06_ev": 2.29, "below_conduction_edge_in_hse06_ev": 2.71, "above_valence_edge_in_r2scan_ev": 1.47}], "vertical_levels": [{"from_charge": "+1", "to_charge": "0", "above_valence_edge_in_hse06_ev": 3.37, "below_conduction_edge_in_hse06_ev": 1.64}, {"from_charge": "0", "to_charge": "+1", "above_valence_edge_in_hse06_ev": -0.26, "below_conduction_edge_in_hse06_ev": 5.26, "notes_on_hse06": ["Here it lies within the valence band."]}, {"from_charge": "−1", "to_charge": "0", "above_valence_edge_in_hse06_ev": 0.16, "below_conduction_edge_in_hse06_ev": 4.84}, {"from_charge": "−1", "to_charge": "−2", "above_valence_edge_in_hse06_ev": 3.79, "below_conduction_edge_in_hse06_ev": 1.21}, {"from_charge": "−2", "to_charge": "−1", "above_valence_edge_in_hse06_ev": 0.24, "below_conduction_edge_in_hse06_ev": 4.76}], "u_by_charge_in_hse06_ev": {"0": 1.36, "−1": -1.46}, "gained_by_the_glass_itself_in_hse06_ev": 0.03, "states_in_hse06": [{"charge": "+1", "unpaired_electrons": 1, "carriers": "on or beside the defect", "lowest_of_the_charges_tried_at_fermi_levels": "below 1.66 eV", "formation_energy_in_hse06_ev": -1.25, "formation_energy_in_r2scan_ev": -0.52, "correction_included_in_hse06_ev": 0.19, "bonds_of_the_added_O": "O at 1.30, Ti at 2.21, Sr at 2.51, Sr at 2.74 Å", "O_atoms_that_moved_over_1.2_angstrom_and_may_have_moved_the_defect": 1, "new_bonds_between_anions": ["O46–O106 at 1.30 Å"], "atoms_with_most_spin": [{"atom": "O46", "spin": 0.52, "from_the_added_atom_angstrom": 1.3, "bonds": "O at 1.30, Ti at 2.32, Sr at 2.50, Sr at 3.03 Å"}, {"atom": "O106", "spin": 0.45}], "other_minima": [{"uncorrected_energy_over_this_in_hse06_ev": 0.26, "unpaired_electrons": 1}], "unpaired_electrons_tried_in_either_method": [1, 3], "starts": {"HSE06": 2, "r²SCAN": 24}, "largest_force_ev_per_angstrom": 0.019, "relaxed_positions_of_atoms_that_moved_over_0.15_angstrom": {"O11": [4.07, 10.03, 1.87], "O18": [3.84, 7.18, 1.05], "O20": [0.51, 8.02, 3.45], "O24": [1.51, 8.96, 1.12], "O25": [8.83, 10.92, 8.91], "O39": [2.64, 10.79, 11.1], "O45": [2.57, 3.09, 11.0], "O46": [2.34, 7.92, 10.41], "O48": [0.16, 2.59, 9.93], "O49": [0.72, 5.08, -0.24], "O50": [8.0, 9.69, 0.52], "O57": [0.63, 10.8, 3.57], "O60": [2.72, 6.04, 7.25], "O61": [5.02, 9.31, 11.01], "O62": [0.25, 11.23, 0.88], "Sr68": [1.55, 6.57, 1.56], "Sr69": [2.87, 1.2, 9.26], "Sr70": [2.33, 0.61, 1.86], "Sr71": [1.17, 6.19, 9.04], "Sr75": [10.49, 9.15, 8.51], "Sr76": [5.74, 6.82, 10.9], "Sr77": [9.82, 1.05, 10.65], "Sr79": [2.59, 3.75, 6.48], "Sr83": [5.7, 0.13, 0.51], "Ti86": [0.85, 10.3, 11.12], "Ti90": [0.23, 9.44, 2.46], "Ti93": [3.65, 8.99, 0.49], "O106": [1.33, 8.54, 9.88]}}, {"charge": "0", "unpaired_electrons": 0, "carriers": "on or beside the defect", "lowest_of_the_charges_tried_at_fermi_levels": "above 1.66 eV and below 2.29 eV", "formation_energy_in_hse06_ev": 0.41, "formation_energy_in_r2scan_ev": 0.3, "bonds_of_the_added_O": "O at 1.43, Ti at 2.00, Sr at 2.47, Sr at 2.60 Å", "O_atoms_that_moved_over_1.2_angstrom_and_may_have_moved_the_defect": 1, "new_bonds_between_anions": ["O46–O106 at 1.43 Å"], "other_minima": [{"uncorrected_energy_over_this_in_hse06_ev": 0.23, "unpaired_electrons": 0}, {"uncorrected_energy_over_this_in_hse06_ev": 0.38, "unpaired_electrons": 0}], "unpaired_electrons_tried_in_either_method": [0, 2], "starts": {"HSE06": 3, "r²SCAN": 27}, "largest_force_ev_per_angstrom": 0.024, "relaxed_positions_of_atoms_that_moved_over_0.15_angstrom": {"O2": [4.66, 2.31, 6.7], "O7": [10.74, 9.12, 10.92], "O11": [4.14, 10.04, 1.83], "O14": [4.49, 5.45, 9.25], "O18": [3.82, 7.17, 0.97], "O34": [7.48, 1.08, 6.25], "O39": [2.66, 10.81, 11.12], "O45": [2.62, 3.08, 11.0], "O46": [1.94, 8.28, 10.62], "O48": [0.22, 2.64, 9.94], "O49": [0.82, 5.14, -0.28], "O53": [5.34, 2.56, 10.77], "O59": [0.32, 11.22, 9.5], "O60": [2.7, 6.05, 7.25], "O62": [0.2, 11.01, 0.83], "Sr68": [1.51, 6.66, 1.53], "Sr69": [2.75, 1.19, 9.26], "Sr70": [2.29, 0.57, 1.75], "Sr71": [1.24, 6.47, 9.11], "Sr75": [10.51, 9.17, 8.49], "Sr76": [5.73, 6.82, 10.85], "Sr80": [1.93, 7.33, 5.25], "Sr83": [5.7, 0.15, 0.47], "Ti86": [0.97, 10.03, 11.04], "Ti93": [3.68, 9.01, 0.46], "Ti101": [10.15, 5.03, 1.38], "O106": [1.42, 8.91, 9.44]}}, {"charge": "−1", "unpaired_electrons": 1, "carriers": "on or beside the defect", "formation_energy_in_hse06_ev": 3.44, "formation_energy_in_r2scan_ev": 2.18, "correction_included_in_hse06_ev": 0.04, "bonds_of_the_added_O": "Ti at 1.90, Sr at 2.48, Sr at 2.54 Å", "O_atoms_that_moved_over_1.2_angstrom_and_may_have_moved_the_defect": 1, "atoms_with_most_spin": [{"atom": "O106", "spin": 0.69}, {"atom": "O54", "spin": 0.31, "from_the_added_atom_angstrom": 2.2, "bonds": "Ti at 1.91, Ti at 1.94, Sr at 2.83 Å"}], "unpaired_electrons_tried_in_either_method": [1], "starts": {"HSE06": 1, "r²SCAN": 27}, "largest_force_ev_per_angstrom": 0.028, "relaxed_positions_of_atoms_that_moved_over_0.15_angstrom": {"O1": [8.23, 7.87, 10.21], "O2": [4.76, 2.24, 6.7], "O6": [11.48, -0.29, 6.74], "O9": [4.84, 4.94, 6.36], "O14": [4.61, 5.34, 9.29], "O17": [4.82, 7.56, 6.12], "O23": [11.14, 7.97, 6.39], "O27": [11.44, 5.16, 6.51], "O28": [7.48, 9.08, 4.86], "O34": [7.68, 0.77, 6.15], "O41": [6.93, 6.55, 5.09], "O45": [2.59, 3.4, 10.95], "O50": [8.11, 9.96, 0.25], "O54": [4.04, 8.02, 8.57], "O55": [5.95, 9.64, 7.01], "O58": [8.56, 8.02, 7.08], "O59": [0.55, 11.14, 9.64], "Sr65": [6.05, 3.46, 8.63], "Sr67": [8.44, 7.26, 3.13], "Sr71": [2.37, 6.27, 10.04], "Sr74": [9.73, 9.89, 5.73], "Sr75": [11.51, 8.92, 8.57], "Sr78": [8.07, 4.25, 4.87], "Sr80": [1.8, 7.42, 5.55], "Ti85": [10.17, 6.52, 6.75], "Ti86": [0.98, 10.17, 11.3], "Ti87": [3.98, 9.24, 7.05], "Ti88": [4.42, 6.32, 7.78], "Ti90": [0.1, 9.52, 2.68], "Ti92": [6.93, 8.12, 6.29], "Ti96": [5.43, 0.58, 6.76], "Ti98": [11.53, 1.05, 7.89], "O106": [2.23, 8.8, 7.64]}}, {"charge": "−2", "unpaired_electrons": 0, "lowest_of_the_charges_tried_at_fermi_levels": "above 2.29 eV", "formation_energy_in_hse06_ev": 5.0, "formation_energy_in_r2scan_ev": 3.25, "correction_included_in_hse06_ev": 0.15, "bonds_of_the_added_O": "Ti at 1.73, Sr at 2.32, Sr at 2.35 Å", "O_atoms_that_moved_over_1.2_angstrom_and_may_have_moved_the_defect": 2, "other_minima": [{"uncorrected_energy_over_this_in_hse06_ev": 0.32, "unpaired_electrons": 0}], "unpaired_electrons_tried_in_either_method": [0, 2], "starts": {"HSE06": 3, "r²SCAN": 14}, "largest_force_ev_per_angstrom": 0.021, "relaxed_positions_of_atoms_that_moved_over_0.15_angstrom": {"O2": [4.71, 2.32, 6.61], "O4": [6.97, 10.73, 2.76], "O8": [5.66, 4.75, 3.81], "O9": [5.04, 5.03, 6.63], "O11": [4.1, 10.03, 1.84], "O18": [3.94, 7.18, 1.24], "O24": [1.32, 9.46, 1.28], "O28": [7.65, 9.05, 4.87], "O29": [4.1, 6.75, 3.9], "O34": [7.49, 1.06, 6.21], "O39": [2.74, 10.64, 10.94], "O40": [9.61, 9.05, 2.14], "O42": [8.22, 1.18, 1.0], "O45": [2.6, 3.16, 11.01], "O46": [2.17, 8.07, 11.05], "O47": [6.34, 6.95, 2.13], "O50": [8.19, 9.91, 0.24], "O56": [5.44, 0.28, 4.82], "O57": [0.73, 10.9, 3.62], "O59": [0.4, 11.28, 9.52], "O60": [2.71, 6.09, 7.3], "O61": [5.18, 9.2, 11.06], "O62": [-0.95, 11.14, 1.58], "Sr68": [1.5, 6.83, 1.61], "Sr70": [2.25, 0.46, 1.71], "Sr71": [1.43, 6.56, 9.32], "Sr72": [10.23, 2.02, 2.65], "Sr75": [10.39, 9.14, 8.41], "Sr83": [5.82, 0.17, 0.56], "Ti86": [1.18, 9.59, 10.52], "Ti90": [0.05, 9.67, 2.49], "Ti93": [3.74, 8.95, 0.42], "Ti100": [7.32, 0.53, 4.28], "Ti103": [8.7, 10.78, 1.94], "O106": [1.13, 8.86, 8.95]}}]}